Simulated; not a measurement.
{"material": "amorphous SiO₂/largely crystalline HfO₂ with an oxide layer of Mo", "family": "dipole layers between amorphous silica and largely crystalline hafnia", "design": {"dopant": "Mo", "codopant": null, "share": 50}, "added_cations_1e14_per_cm2": {"Mo": 7.26}, "method": "Learned potentials made this structure. NEP89 quenched the two films, and PET-MAD relaxed them, and then, with every mass set to 25 u, melted the middle of the stack at 5000 K, held it at 3200 K for 4.5 ps, cooled it to 1400 K in 9 ps and then to 100 K, and relaxed it. r²SCAN at 500 eV (PAW, Γ point, dipole correction) then relaxed it for up to 12 steps, towards 0.12 eV/Å. Atoms tagged 0 stayed where the potentials put them, and those tagged 2 moved as one body. The undoped stacks' and crystalline oxides' values were calculated beforehand in the DFT code, with the same PAW files. A threshold shift is the vacuum step of a blank, which is the same stack with a layer of HfO₂, less this stack's.", "check_against_measurements": "This method missed its check: for six elements, differences between mean shifts were 0.32 V off, where 0.25 was allowed and predicting no change gives 0.44. That supports a large change's direction, and not its size. The other quantities are unchecked. No measured shift was compared for Mo.", "limits": "There is no silicon channel, gate metal or fixed charge, and the layer was put at the interface by hand. The potentials have no explicit long-range electrostatics. PET-MAD's energies favour large dipoles more than r²SCAN's do, so it probably exaggerates differences between layers. The slab's free faces can set its gap. The melt's height is fixed by an assumed volume for each oxide, which the added thickness mostly repeats.", "note": "This is one small glass. Its step scatters from glass to glass by 0.6 to 1.2 V, depending on the layer, so only the mean of many is a prediction. A state's shares are as the DFT code divides it among the atoms, and another division would give other shares.", "zero_of_the_shifts": "The blank only adds HfO₂ to HfO₂, which should shift nothing, yet its vacuum step lies 0.26 ± 0.05 V from that of the stack with no layer, for an unknown cause. So the zero of these shifts is unsure by about that much, and those from the blank were mostly more negative than the measured ones. This layer's mean shift is negative from the blank and positive from the stack with no layer, so the calculation doesn't show which way it moves a threshold.", "threshold_shift_of_all_cells_V": {"mean": -0.252, "standard_error": 0.083, "cells": 124, "mean_from_the_stack_with_no_layer": 0.008}, "r2SCAN": {"vacuum_step_hafnia_less_silica_eV": -0.363, "slab_gap_eV": 2.016, "highest_filled_state_shares": {"Si": 0.0, "O": 0.95, "Hf": 0.05, "Mo": 0.0}, "lowest_empty_state_shares": {"Si": 0.02, "O": 0.39, "Hf": 0.02, "Mo": 0.58}, "threshold_shift_V": -1.612, "largest_force_left_eV_per_angstrom": 1.295, "dopants": {"Mo": {"effective_coordination_number": 4.05, "oxygen_bond_angstrom": 1.788, "share_of_its_oxygens_on_Si": 0.19, "share_of_its_oxygens_on_Hf": 0.42}}, "Si_O_Si_bridges": 43, "oxygens_on_one_Si": 9, "O_O_bonds": 0}, "structure_from_the_learned_potentials": {"cell_angstrom": [10.5, 10.5, 31.0], "elements": "Si Si O O O Si O Si Si O O Si O O Si O O O O O O Si O O Si Si Si Si O O O Si O O O O Si O Si O O O O O Si O O O Si O O Si O Si O O Si O O O Si O Si O O O O O Si O Si O O O O Hf O Hf O Hf O O Hf O Hf Hf O O Hf O O O Hf O Hf O Hf O O O Hf O Hf O Hf Hf O Hf O O O O O O O O O O O O Hf O O O O Hf Hf O O Hf O O O Hf Hf Hf O Hf O O Hf O O O O O O Mo O O O O O Mo O Mo Mo O O O O O O O Mo O Mo Mo O O Mo O O O O O", "tags": "01101100010001111011011010111101100111011111110010010011101000001100010021211111222212222112121221111122111221211121212122121212122221222111221111111111111111111111111111111111", "positions_angstrom": [[5.265, 9.789, 6.204], [7.476, 5.84, 9.213], [0.428, 7.298, 16.776], [4.364, 3.748, 6.608], [8.561, 5.37, 10.297], [2.211, 3.703, 14.073], [2.082, 4.79, 7.259], [4.171, 7.804, 8.217], [0.012, 1.104, 6.93], [3.371, 9.491, 11.856], [4.382, 6.175, 7.936], [0.307, 8.926, 5.939], [2.952, 1.602, 7.413], [7.039, 0.847, 12.788], [0.138, 7.995, 10.649], [7.52, 9.197, 17.635], [4.104, 7.344, 14.682], [5.263, 8.869, 7.581], [8.411, 3.916, 13.529], [6.919, 2.524, 10.594], [6.665, 4.502, 8.729], [2.875, 9.41, 10.338], [1.798, 2.924, 9.172], [0.81, 10.486, 6.042], [6.26, 1.896, 11.927], [8.231, 9.89, 6.176], [9.218, 9.969, 15.278], [6.502, 6.98, 11.671], [6.798, 5.488, 12.18], [10.324, 4.19, 11.594], [0.596, 0.721, 8.428], [4.323, 3.323, 11.915], [7.484, 0.048, 19.798], [3.448, 6.298, 5.568], [4.139, 8.991, 5.277], [7.632, 7.895, 12.401], [9.86, 4.614, 13.106], [1.933, 2.734, 18.34], [2.056, 1.378, 8.746], [1.37, 8.88, 10.186], [9.335, 8.301, 9.741], [0.662, 4.192, 13.984], [6.551, 6.914, 10.036], [3.12, 4.46, 15.129], [10.133, 5.065, 10.235], [6.168, 5.114, 14.724], [1.498, 8.148, 5.148], [10.365, 4.466, 8.735], [9.094, 7.74, 13.132], [6.758, 9.815, 5.517], [2.825, 8.132, 7.358], [5.921, 3.39, 9.603], [8.307, 6.558, 8.028], [2.994, 7.885, 5.751], [3.88, 8.294, 9.704], [2.918, 0.389, 9.679], [6.892, 4.54, 13.462], [8.932, 0.849, 6.567], [10.219, 8.396, 12.167], [9.318, 9.075, 5.25], [3.603, 5.219, 6.828], [0.397, 2.699, 6.82], [4.455, 2.186, 7.215], [5.073, 0.924, 6.378], [4.747, 4.076, 10.55], [0.496, 6.422, 10.428], [5.297, 2.321, 8.614], [10.45, 8.149, 7.357], [1.056, 3.74, 7.929], [4.631, 1.727, 11.678], [9.045, 8.014, 8.187], [8.076, 9.159, 7.609], [2.026, 5.589, 25.792], [1.309, 0.751, 12.069], [9.022, 5.589, 25.789], [3.421, 7.106, 19.044], [7.8, 5.227, 19.817], [3.71, 5.868, 21.808], [0.063, 10.293, 20.047], [7.292, 9.916, 21.66], [9.015, 2.779, 25.848], [2.021, 0.338, 25.798], [0.273, 1.63, 25.426], [0.277, 0.377, 23.843], [0.477, 8.3, 20.807], [9.028, 9.468, 24.329], [9.026, 0.34, 25.8], [0.272, 3.103, 24.04], [3.774, 6.878, 25.425], [9.076, 1.818, 21.552], [2.254, 8.626, 19.719], [5.523, 8.028, 25.852], [7.433, 6.143, 21.634], [5.519, 0.338, 25.785], [9.12, 10.254, 18.63], [7.281, 0.371, 23.842], [2.025, 4.216, 24.321], [8.921, 4.485, 22.113], [9.602, 8.271, 19.017], [1.838, 1.746, 21.308], [2.324, 3.321, 20.295], [5.378, 9.595, 22.269], [9.019, 4.214, 24.323], [7.26, 5.625, 23.842], [0.322, 5.456, 21.67], [3.583, 9.509, 21.261], [9.506, 1.999, 18.632], [5.517, 4.218, 24.325], [2.026, 2.781, 25.849], [6.019, 6.933, 16.931], [2.024, 8.031, 25.851], [9.074, 8.511, 14.555], [4.368, 3.032, 20.169], [5.103, 1.524, 14.713], [7.278, 8.349, 24.04], [9.248, 9.607, 22.208], [5.519, 5.586, 25.803], [1.698, 6.93, 21.853], [3.762, 0.369, 23.837], [2.356, 9.58, 14.14], [5.524, 9.46, 24.322], [5.516, 2.779, 25.849], [2.14, 4.357, 22.171], [3.775, 8.345, 24.032], [7.13, 7.986, 21.186], [3.769, 1.629, 25.418], [8.75, 3.309, 20.355], [3.771, 3.093, 24.024], [4.17, 7.61, 21.064], [7.273, 6.878, 25.427], [0.277, 8.349, 24.03], [0.278, 5.626, 23.838], [7.266, 3.099, 24.03], [0.215, 0.767, 21.813], [0.276, 6.882, 25.42], [2.025, 9.467, 24.323], [3.778, 5.622, 23.841], [4.517, 5.715, 15.857], [10.39, 4.695, 17.574], [7.02, 2.766, 19.386], [7.269, 1.632, 25.421], [9.029, 8.029, 25.852], [9.527, 6.957, 21.555], [5.592, 5.155, 22.047], [3.059, 5.305, 19.967], [5.312, 9.664, 15.966], [5.721, 4.44, 17.335], [0.277, 2.977, 17.689], [5.255, 9.48, 13.494], [8.385, 6.239, 17.492], [4.767, 8.717, 18.61], [0.239, 3.888, 20.22], [3.312, 6.41, 17.251], [5.613, 1.776, 20.007], [6.226, 1.513, 21.599], [6.075, 0.18, 14.41], [3.602, 8.051, 13.1], [1.725, 9.601, 22.129], [2.298, 7.076, 12.688], [9.524, 6.189, 13.319], [0.654, 6.42, 19.542], [3.001, 3.822, 12.609], [0.222, 2.364, 16.128], [7.757, 0.194, 15.26], [10.052, 6.703, 18.068], [5.686, 0.939, 18.053], [6.581, 5.743, 18.129], [1.426, 0.517, 13.721], [10.188, 0.322, 14.243], [2.194, 2.07, 14.351], [5.842, 9.72, 17.65], [4.974, 7.296, 12.085], [5.459, 6.278, 19.363], [9.826, 10.104, 16.745], [5.85, 3.313, 12.854], [4.306, 0.403, 20.096]]}, "structure_after_r2SCAN": {"cell_angstrom": [10.5, 10.5, 31.0], "elements": "Si Si O O O Si O Si Si O O Si O O Si O O O O O O Si O O Si Si Si Si O O O Si O O O O Si O Si O O O O O Si O O O Si O O Si O Si O O Si O O O Si O Si O O O O O Si O Si O O O O Hf O Hf O Hf O O Hf O Hf Hf O O Hf O O O Hf O Hf O Hf O O O Hf O Hf O Hf Hf O Hf O O O O O O O O O O O O Hf O O O O Hf Hf O O Hf O O O Hf Hf Hf O Hf O O Hf O O O O O O Mo O O O O O Mo O Mo Mo O O O O O O O Mo O Mo Mo O O Mo O O O O O", "tags": "01101100010001111011011010111101100111011111110010010011101000001100010021211111222212222112121221111122111221211121212122121212122221222111221111111111111111111111111111111111", "positions_angstrom": [[5.265, 9.789, 6.204], [7.498, 5.822, 9.234], [0.322, 6.824, 16.668], [4.364, 3.748, 6.608], [8.575, 5.323, 10.311], [2.284, 3.615, 14.121], [2.082, 4.79, 7.259], [4.171, 7.804, 8.217], [0.012, 1.104, 6.93], [3.391, 9.381, 11.904], [4.382, 6.175, 7.936], [0.307, 8.926, 5.939], [2.952, 1.602, 7.413], [7.109, 0.75, 12.83], [0.138, 7.964, 10.682], [7.483, 8.747, 18.076], [4.214, 7.224, 14.802], [5.263, 8.869, 7.581], [8.476, 3.812, 13.557], [6.964, 2.454, 10.594], [6.665, 4.502, 8.729], [2.878, 9.393, 10.392], [1.802, 2.924, 9.166], [0.81, 10.486, 6.042], [6.342, 1.782, 11.942], [8.231, 9.89, 6.176], [9.288, 9.754, 15.496], [6.541, 6.883, 11.763], [6.816, 5.399, 12.303], [10.355, 4.133, 11.594], [0.596, 0.721, 8.428], [4.398, 3.2, 11.955], [7.602, -0.485, 20.281], [3.448, 6.298, 5.568], [4.139, 8.991, 5.277], [7.678, 7.788, 12.49], [9.917, 4.515, 13.128], [1.992, 2.297, 18.837], [2.056, 1.378, 8.746], [1.376, 8.851, 10.237], [9.35, 8.28, 9.745], [0.716, 4.042, 13.991], [6.587, 6.853, 10.12], [3.182, 4.434, 15.126], [10.15, 5.031, 10.255], [6.23, 4.87, 14.866], [1.498, 8.148, 5.148], [10.365, 4.466, 8.735], [9.147, 7.637, 13.206], [6.758, 9.815, 5.517], [2.825, 8.132, 7.358], [5.966, 3.354, 9.623], [8.307, 6.558, 8.028], [2.994, 7.885, 5.751], [3.885, 8.302, 9.7], [2.877, 0.386, 9.726], [6.941, 4.402, 13.552], [8.932, 0.849, 6.567], [10.223, 8.325, 12.207], [9.318, 9.075, 5.25], [3.603, 5.219, 6.828], [0.397, 2.699, 6.82], [4.455, 2.186, 7.215], [5.073, 0.924, 6.378], [4.802, 4.0, 10.606], [0.5, 6.394, 10.453], [5.297, 2.321, 8.614], [10.45, 8.149, 7.357], [1.056, 3.74, 7.929], [4.712, 1.615, 11.683], [9.045, 8.014, 8.187], [8.076, 9.159, 7.609], [1.978, 5.143, 26.293], [1.36, 0.58, 12.311], [8.973, 5.143, 26.29], [3.435, 6.608, 19.383], [7.681, 4.661, 20.263], [3.661, 5.46, 22.276], [0.002, 9.817, 20.504], [7.277, 9.357, 22.117], [8.966, 2.334, 26.349], [1.972, -0.107, 26.299], [0.224, 1.185, 25.927], [0.228, -0.069, 24.344], [0.645, 7.854, 21.012], [8.98, 9.022, 24.83], [8.978, -0.106, 26.301], [0.224, 2.658, 24.541], [3.725, 6.433, 25.926], [9.168, 1.481, 21.98], [2.426, 8.285, 20.116], [5.475, 7.583, 26.353], [7.314, 5.54, 22.051], [5.471, -0.107, 26.286], [9.123, 9.822, 18.998], [7.233, -0.074, 24.343], [1.976, 3.771, 24.822], [8.878, 4.109, 22.577], [9.868, 7.899, 19.12], [1.792, 1.285, 21.757], [2.344, 2.876, 20.798], [5.368, 9.096, 22.779], [8.971, 3.768, 24.824], [7.211, 5.179, 24.343], [0.289, 5.02, 22.22], [3.62, 9.029, 21.758], [9.592, 1.605, 19.005], [5.468, 3.773, 24.826], [1.978, 2.335, 26.35], [6.178, 6.568, 17.096], [1.975, 7.585, 26.352], [9.128, 8.358, 14.654], [4.348, 2.386, 20.588], [5.256, 1.405, 14.847], [7.23, 7.904, 24.541], [9.179, 9.199, 22.738], [5.471, 5.141, 26.304], [1.723, 6.46, 22.192], [3.713, -0.076, 24.338], [2.609, 9.514, 14.314], [5.476, 9.014, 24.822], [5.468, 2.333, 26.35], [2.124, 3.919, 22.647], [3.726, 7.9, 24.533], [7.162, 7.42, 21.71], [3.72, 1.184, 25.919], [8.795, 2.898, 20.717], [3.722, 2.647, 24.525], [4.204, 7.142, 21.44], [7.225, 6.432, 25.928], [0.228, 7.904, 24.531], [0.23, 5.18, 24.338], [7.218, 2.653, 24.531], [0.178, 0.271, 22.29], [0.228, 6.437, 25.921], [1.977, 9.021, 24.824], [3.73, 5.176, 24.342], [4.602, 5.61, 15.981], [10.55, 4.278, 17.888], [7.089, 2.161, 19.823], [7.221, 1.187, 25.922], [8.98, 7.583, 26.353], [9.713, 6.465, 21.507], [5.528, 4.661, 22.501], [3.202, 4.806, 20.427], [5.597, 9.463, 16.057], [5.965, 4.042, 17.638], [0.399, 2.552, 18.08], [5.316, 9.42, 13.563], [8.529, 5.792, 18.038], [4.609, 8.281, 18.555], [0.278, 3.6, 20.655], [3.498, 5.954, 17.53], [5.665, 1.205, 20.433], [6.256, 0.973, 22.034], [6.201, 0.05, 14.524], [3.69, 8.0, 13.229], [1.699, 9.115, 22.555], [2.364, 7.041, 12.85], [9.6, 6.089, 13.358], [1.207, 6.195, 19.393], [3.06, 3.66, 12.646], [0.471, 1.91, 16.531], [7.914, 0.102, 15.306], [10.303, 6.318, 18.204], [5.723, 0.429, 18.409], [6.667, 5.408, 18.395], [1.574, 0.4, 13.959], [10.421, 0.072, 14.61], [2.289, 2.002, 14.506], [5.836, 9.28, 17.823], [5.016, 7.227, 12.163], [5.512, 5.99, 19.584], [9.704, 9.771, 17.025], [5.914, 3.189, 12.887], [4.513, -0.282, 20.494]]}, "run_times": ["melt and quench of 2 cells with the learned potential PET-MAD, 64 runs (176 atoms): 2,245 to 7,920 s each on 4 vCPUs (AMD EPYC, Intel Xeon).", "r²SCAN relaxation, 128 runs (176 atoms): 134 to 1,519 s each on 16 vCPUs (AMD EPYC, Intel Xeon).", "HSE06 single point, 4 runs (176 atoms): 613 to 1,022 s each on 16 vCPUs (AMD EPYC, Intel Xeon)."]}